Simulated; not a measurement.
{"formula": "Rb3Ce2InSe6", "space_group": "C2/m", "property": "band gap", "method": {"name": "HSE06, without phonons or spin–orbit coupling", "program": "dft", "known_error": "We have no test on such magnets, and in our tests on 44 magnetic insulators of 3d metals HSE06 missed the measured gap by 0.7 eV on average."}, "notes": ["The least direct gap is taken within one spin.", "HSE06's band edges were sought on its k-mesh, at points where the ground state's bands lie at or near their edges, and where its own levels pointed to a narrower gap. So a place that symmetry doesn't fix is usually taken from those bands, and is only rough.", "HSE06 with spin–orbit coupling isn't set up here for magnets.", "Spin–orbit coupling, which is left out, splits a partly filled f shell, and may change this gap markedly.", "Coordinates of k are in the reciprocal axes of the conventional cell.", "The remaining notes are on the crystal's structure and ground state.", "r²SCAN leaves the 4f electron of trivalent Ce at the Fermi level, which can make an insulator a metal. A partly filled 4f shell has several states in r²SCAN, and a calculation can end in one that is up to 0.1 eV per atom above the lowest.", "r²SCAN+rVV10 can choose the wrong magnetic order, or give one to a crystal that really has none."], "caution": "The crystal's structure or ground state is in some doubt; see the notes after the results.", "structure": {"cell": {"a": 7.425, "b": 12.867, "c": 8.299, "beta": 107.43}, "sites": [["Rb", "2a", 0, 0, 0], ["Rb", "4g", 0, 0.3299, 0], ["Ce", "4h", 0, 0.1663, 0.5], ["In", "2d", 0, 0.5, 0.5], ["Se", "4i", 0.2499, 0, 0.7009], ["Se", "8j", 0.2251, 0.3413, 0.6993]], "relaxed_in": "r²SCAN+rVV10", "starting_structure": "a calculated one from the Alexandria database"}, "values": {"band_gap_eV": 2.29, "gap_type": "between opposite spins", "valence_top_at": "Γ", "conduction_bottom_at": "near k = (0.34, 1, −0.42)", "least_direct_gap_eV": 2.34, "least_direct_gap_at": "Γ", "band_gap_with_spin_orbit_eV": null}, "ground_state": {"method": "r²SCAN+rVV10", "program": "dft", "energy_above_hull_meV_per_atom": 61, "band_gap_eV": 0.31, "magnetic_order": "ferromagnetic", "kind_of_order_is_decided_in_this_method": false}, "notes_on_the_results": {"notes": ["The valence top is in the minority spin, and the conduction bottom in the other.", "The remaining notes are on the crystal's structure and ground state.", "The magnetic order is undecided, since the lowest states are too close to rank with confidence."]}, "run_times": {"this_property": ["HSE06 single point with band energies (12 atoms, 3×3×3 k-mesh, bands at 7 k-points, spin-polarised): 8.0 min on 16 vCPUs (Intel Xeon)."]}}